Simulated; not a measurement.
{"formula": "ZnInON", "space_group": "Pmc2_1", "property": "surface energy and band edges", "of": {"face": "(0 1 1)", "terminations": ["half a plane of Zn, with O at 0.55 Å beneath it as cut", "half a plane of Zn, with N at 0.70 Å beneath it as cut"]}, "method": {"name": "r²SCAN on a slab", "program": "dft"}, "notes": ["The cut leaves half of one plane on each side, and a face that ends in a whole plane can have very different values.", "The cut breaks 7.2 Zn–N (1.97 to 1.98 Å), 3.6 In–O (2.15 Å) and 3.6 Zn–O (2.11 Å) bonds per nm², for the two new faces together.", "The slab's two sides differ, so its energy and stress are their means, and any pair of numbers is in the order of the terminations.", "The slab is bare and stoichiometric. A learned potential (PET-OMat) chose its cut.", "The remaining notes are on the crystal's structure and ground state.", "The gap of an oxide of Zn, Cd, In or tetravalent Sn in r²SCAN is often half the real one."], "caution": "Some of these results are doubtful; see the notes after them.", "values": {"mean_surface_energy_J_per_m2": null, "ionisation_energy_eV": null, "electron_affinity_eV": null}, "structure": {"cell": {"a": 3.48, "b": 5.803, "c": 5.474}, "sites": [["Zn", "2a", 0, 0.1532, 0], ["In", "2b", 0.5, 0.3176, 0.4899], ["O", "2b", 0.5, 0.3267, 0.8824], ["N", "2a", 0, 0.1616, 0.3601]], "relaxed_in": "r²SCAN", "starting_structure": "a calculated one from the Open Quantum Materials Database", "slab": {"atoms": 80, "thickness_A": 19.9, "surface_cell": {"a": 6.96, "b": 7.98, "gamma": 90.0}}}, "ground_state": {"method": "r²SCAN", "program": "dft", "energy_above_hull_meV_per_atom": 58, "magnetic_order": "none"}, "notes_on_the_results": {"notes": ["As cut, the slab has an electric field inside, from a polar cut or from charge that passes between its sides, and it wasn't relaxed. Another termination of this face needn't have one. Such a field tilts a slab's levels, and makes its energy depend on its thickness. So its figures are unreliable, and none is given as a value."], "on_the_method": {"known_error": "None applies, since it gives no value."}}, "run_times": {"this_property": ["The learned potential PET-OMat, first guess at the structure, which DFT may not use (8 atoms): 7 s on 4 vCPUs (AMD EPYC).", "The learned potential PET-OMat, screening and relaxations of candidate slabs, 4 runs (at most 128 atoms): from 35 s (1 face) to 5.0 min (13 faces) on 16 vCPUs, summing to 7.0 min.", "r²SCAN relaxation in a fixed cell, 7 runs (cell with vacuum): from 13 s (24 atoms, 35 k-points, 4 steps) to 2.0 min (80 atoms, 30 k-points, 5 steps) on 16 vCPUs (Intel Xeon), summing to 7.1 min.", "r²SCAN single point, 9 runs: from 13 s (8 atoms, 315 k-points) to 63 s (24 atoms, 54 k-points, cell with vacuum) on 4 vCPUs (Intel Xeon), summing to 4.4 min.", "r²SCAN single point, 20 runs: from 15 s (32 atoms, 54 k-points, cell with vacuum) to 6.0 min (80 atoms, 56 k-points, cell with vacuum) on 16 vCPUs (Intel Xeon), summing to 30 min.", "r²SCAN single point with band energies, 3 runs (cell with vacuum): from 47 s (32 atoms, 54 k-points, bands at 37 k-points) to 3.1 min (80 atoms, 56 k-points, bands at 16 k-points) on 16 vCPUs (Intel Xeon), summing to 4.7 min.", "r²SCAN single point with band energies, 2 runs (8 atoms, bands at 1 k-point): 9 s (160 k-points) and 14 s (250 k-points) on 4 vCPUs (Intel Xeon).", "HSE06 single point with band energies (8 atoms, 160 k-points, bands at 2 k-points): 25 s on 16 vCPUs (Intel Xeon).", "HSE06 single point, 3 runs (cell with vacuum): from 30 s (24 atoms, 15 k-points) to 2.4 min (48 atoms, 9 k-points) on 16 vCPUs (Intel Xeon), summing to 4.8 min.", "Together these used 15 vCPU-hours.", "These runs were for 7 cuts of its faces together."]}}